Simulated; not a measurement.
{"formula": "CsLiCrO4", "space_group": "P2_1/c", "property": "effective masses", "method": {"name": "r²SCAN without spin–orbit coupling or phonons, as the bare bands' conductivity masses, averaged over each edge's carriers at 300 K", "program": "The DFT code and BoltzTraP2 26.3.1"}, "notes": ["A carrier's mass is the harmonic mean over directions.", "The distance to the next band is the least at one k-point, among the states within 0.1 eV of the edge.", "A density-of-states mass gives the effective density of states at 300 K, and can lie under the conductivity mass where a band isn't parabolic.", "Coordinates of k are in the reciprocal axes of the conventional cell.", "The remaining notes are on the crystal's structure and ground state.", "In a chromate or an alkali metal's vanadate, the gap in r²SCAN can be too wide, as four were by 15 to 23% in our tests."], "caution": "Some of these results are doubtful; see the notes after them.", "values": {"electron_mass_mₑ": 16, "electron_masses_by_direction_mₑ": {"at 16° from [10−1]": 10, "along b": 16, "at 25° from the normal to the ab plane": 30}, "electron_density_of_states_mass_mₑ": 15, "effective_density_of_conduction_states_at_300_K_per_cm3": 1.4e+21, "conduction_bottom_at": "near k = (0.15, 0, −0.16)", "distance_to_the_next_conduction_band_eV": 0.0, "hole_mass_mₑ": 13, "hole_masses_by_direction_mₑ": {"along b": 7.5, "along c": 13, "normal to the bc plane": 36}, "hole_density_of_states_mass_mₑ": 11, "effective_density_of_valence_states_at_300_K_per_cm3": 9.3e+20, "valence_top_at": "zone-boundary point k = (0.5, 0, −1)", "distance_to_the_next_valence_band_eV": 0.0}, "structure": {"cell": {"a": 5.593, "b": 9.068, "c": 11.186, "beta": 120.21}, "sites": [["Cs", "4e", 0.0466, -0.0015, 0.274], ["Li", "4e", 0.3518, 0.1865, 0.0909], ["Cr", "4e", 0.3153, 0.7062, 0.5722], ["O", "4e", 0.0058, 0.7438, 0.949], ["O", "4e", 0.3334, 0.5264, 0.5793], ["O", "4e", 0.3699, 0.7293, 0.221], ["O", "4e", 0.4531, 0.2286, 0.4632]], "relaxed_in": "r²SCAN", "starting_structure": "a calculated one from the Materials Project"}, "ground_state": {"method": "r²SCAN", "program": "dft", "energy_above_hull_meV_per_atom": 0, "magnetic_order": "none"}, "notes_on_the_results": {"on_the_method": {"known_error": "We have no test on bands as narrow as its electrons' and holes', whose masses depend strongly on the functional, and whose real carriers often hop as small polarons."}}, "run_times": {"this_property": ["r²SCAN single point with band energies, 5 runs (28 atoms, 24 k-points): from 11 s (bands at 40 k-points) to 40 s (bands at 320 k-points) on 16 vCPUs (AMD EPYC), summing to 2.4 min.", "r²SCAN single point with band energies (28 atoms, 24 k-points, bands at 1 k-point): 15 s on 4 vCPUs (AMD EPYC).", "BoltzTraP2, band interpolation and Boltzmann transport (28 atoms, 20 bands, 362 irreducible k-points): 6 s on 4 vCPUs (AMD EPYC).", "Together these used 40 vCPU-minutes."]}}